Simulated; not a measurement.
{"formula": "Sr4Al6O12(SO4)", "space_group": "I-43m", "property": "infrared spectrum", "method": {"name": "r²SCAN, from the harmonic vibrations at Γ and the Born charges", "program": "dft", "known_error": "In our tests of r²SCAN on 200 measured infrared and Raman lines of 41 crystals, half of the frequencies were within 1.6% and nine in ten within 7%, soft ones worst, but no intensity was compared with a measurement."}, "notes": ["By symmetry, the optical modes are 4A1 + 6E, seen in Raman spectra alone; 12T2, seen in both Raman and infrared spectra; and 2A2 + 8T1, seen in neither.", "Only a few kinds of bond are examined in naming a mode's motion, so it may also stretch others.", "The lines are at their harmonic, transverse frequencies, and a negative one is imaginary. Stability away from Γ wasn't calculated. Intensities are areas, averaged over directions and for a mole of the formula as it's written. A relative one has the largest as 100, and is null where symmetry forbids the line. Only the main shares of the kinetic energy are given.", "The remaining notes are on the crystal's structure and ground state.", "A real form can lie above another if it is made at high pressure or temperature. DFT can also misrank two forms, as r²SCAN puts rutile above anatase, and hcp Co above bcc.", "The gap in r²SCAN is typically 20 to 30% too narrow, by our tests."], "caution": "Some of these results are doubtful; see the notes after them.", "structure": {"cell": {"a": 9.331}, "sites": [["Sr", "8c", 0.1966, 0.1966, 0.1966], ["Al", "12d", 0.25, 0.5, 0], ["S", "2a", 0, 0, 0], ["O", "8c", 0.4081, 0.4081, 0.4081], ["O", "24g", 0.153, 0.153, 0.454]], "relaxed_in": "r²SCAN", "starting_structure": "a calculated one from the Open Quantum Materials Database"}, "values": {"infrared_active_lines": 12, "strongest_line_cm-1": null, "as_calculated_for_the_unstable_structure": {"strongest_line_cm-1": 870, "its_intensity_km_per_mol": 6666, "total_intensity_km_per_mol": 14713, "highest_polar_longitudinal_frequency_cm-1": 1143, "lines": [{"frequency_cm-1": -94, "symmetry": "T1", "relative_intensity": null, "raman_active": false, "kinetic_energy": "O 95%", "motion": "turns SO₄ groups"}, {"frequency_cm-1": 46, "symmetry": "T1", "relative_intensity": null, "raman_active": false, "kinetic_energy": "Sr 51%, O 40%"}, {"frequency_cm-1": 75, "symmetry": "T2", "relative_intensity": 9, "raman_active": true, "kinetic_energy": "O 50%, Sr 36%"}, {"frequency_cm-1": 79, "symmetry": "A1", "relative_intensity": null, "raman_active": true, "kinetic_energy": "Sr 86%"}, {"frequency_cm-1": 91, "symmetry": "T2", "relative_intensity": 0, "raman_active": true, "kinetic_energy": "O 57%, Sr 21%, S 17%"}, {"frequency_cm-1": 103, "symmetry": "T2", "relative_intensity": 3, "raman_active": true, "kinetic_energy": "Sr 64%, O 23%"}, {"frequency_cm-1": 119, "symmetry": "E", "relative_intensity": null, "raman_active": true, "kinetic_energy": "Sr 99%"}, {"frequency_cm-1": 181, "symmetry": "T1", "relative_intensity": null, "raman_active": false, "kinetic_energy": "O 56%, Sr 29%"}, {"frequency_cm-1": 192, "symmetry": "T2", "relative_intensity": 7, "raman_active": true, "kinetic_energy": "O 52%, Sr 30%, Al 18%"}, {"frequency_cm-1": 193, "symmetry": "A2", "relative_intensity": null, "raman_active": false, "kinetic_energy": "Al 75%, O 25%"}, {"frequency_cm-1": 209, "symmetry": "A1", "relative_intensity": null, "raman_active": true, "kinetic_energy": "O 87%"}, {"frequency_cm-1": 254, "symmetry": "T1", "relative_intensity": null, "raman_active": false, "kinetic_energy": "O 60%, Al 29%"}, {"frequency_cm-1": 289, "symmetry": "E", "relative_intensity": null, "raman_active": true, "kinetic_energy": "O 90%"}, {"frequency_cm-1": 290, "symmetry": "T2", "relative_intensity": 0, "raman_active": true, "kinetic_energy": "O 94%"}, {"frequency_cm-1": 390, "symmetry": "T1", "relative_intensity": null, "raman_active": false, "kinetic_energy": "O 50%, Al 47%"}, {"frequency_cm-1": 393, "symmetry": "T2", "relative_intensity": 43, "raman_active": true, "kinetic_energy": "O 56%, Al 43%"}, {"frequency_cm-1": 405, "symmetry": "T2", "relative_intensity": 1, "raman_active": true, "kinetic_energy": "O 78%, Al 19%"}, {"frequency_cm-1": 428, "symmetry": "A1", "relative_intensity": null, "raman_active": true, "kinetic_energy": "O 99%"}, {"frequency_cm-1": 432, "symmetry": "E", "relative_intensity": null, "raman_active": true, "kinetic_energy": "O 98%", "motion": "bends SO₄ groups"}, {"frequency_cm-1": 452, "symmetry": "E", "relative_intensity": null, "raman_active": true, "kinetic_energy": "O 92%"}, {"frequency_cm-1": 513, "symmetry": "E", "relative_intensity": null, "raman_active": true, "kinetic_energy": "Al 69%, O 31%"}, {"frequency_cm-1": 519, "symmetry": "T1", "relative_intensity": null, "raman_active": false, "kinetic_energy": "Al 54%, O 46%"}, {"frequency_cm-1": 599, "symmetry": "T2", "relative_intensity": 4, "raman_active": true, "kinetic_energy": "O 77%, S 22%", "motion": "bends SO₄ groups"}, {"frequency_cm-1": 631, "symmetry": "T2", "relative_intensity": 18, "raman_active": true, "kinetic_energy": "Al 76%, O 24%", "motion": "stretches Al–O"}, {"frequency_cm-1": 683, "symmetry": "T2", "relative_intensity": 7, "raman_active": true, "kinetic_energy": "Al 74%, O 26%", "motion": "stretches Al–O"}, {"frequency_cm-1": 836, "symmetry": "A2", "relative_intensity": null, "raman_active": false, "kinetic_energy": "O 75%, Al 25%", "motion": "stretches Al–O"}, {"frequency_cm-1": 870, "symmetry": "T2", "relative_intensity": 100, "raman_active": true, "kinetic_energy": "O 75%, Al 25%", "motion": "stretches Al–O"}, {"frequency_cm-1": 896, "symmetry": "T1", "relative_intensity": null, "raman_active": false, "kinetic_energy": "O 74%, Al 26%", "motion": "stretches Al–O"}, {"frequency_cm-1": 920, "symmetry": "E", "relative_intensity": null, "raman_active": true, "kinetic_energy": "O 89%", "motion": "stretches Al–O"}, {"frequency_cm-1": 943, "symmetry": "T1", "relative_intensity": null, "raman_active": false, "kinetic_energy": "O 80%, Al 20%", "motion": "stretches Al–O"}, {"frequency_cm-1": 967, "symmetry": "A1", "relative_intensity": null, "raman_active": true, "kinetic_energy": "O 100%", "motion": "stretches S–O symmetrically"}, {"frequency_cm-1": 1125, "symmetry": "T2", "relative_intensity": 27, "raman_active": true, "kinetic_energy": "O 55%, S 45%", "motion": "stretches S–O antisymmetrically"}]}}, "ground_state": {"method": "r²SCAN", "program": "dft", "energy_above_hull_meV_per_atom": 23, "magnetic_order": "none"}, "notes_on_the_results": {"notes": ["No line or strength counts as a value, since the structure is unstable.", "The Born charges, as means over directions and each element's atoms, are 2.39 for Sr, 2.46 for Al, 2.99 for S and −1.71 for O. A line's dipole needn't follow from the mean Born charges, since their principal values run from −2.34 to −1.05 for O. A flat surface's strongest phonon polariton, at which the permittivity is −1, lies at 917 cm⁻¹.", "An imaginary frequency means that in r²SCAN the crystal would distort along that vibration. Moving the atoms along the vibration at 94i cm⁻¹ would lower the space group to I-4, R3 or Cm, or further, depending on how its components are combined.", "The remaining notes are on the crystal's structure and ground state.", "The crystal lies 23 meV per atom above another structure of this formula, in space group Aem2."]}, "run_times": {"this_property": ["r²SCAN DFPT Γ-point phonons, permittivity and Born charges with their ground state (27 atoms, 3×3×3 k-mesh, further k-points of its own for the field's response): 80 s on 16 vCPUs (Intel Xeon)."]}}